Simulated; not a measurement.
{"reaction": "MoHCl4 → MoCl3 + HCl", "what": "Reductive elimination of H–Cl from tetrachlorohydridomolybdenum, in the gas", "about": "Each species is calculated as one uncharged molecule in vacuum, in its lowest form found, whatever its form in a real solid, liquid or vapour. Molecules are chosen to fill series, and some have never been made.", "series": ["Reductive elimination of H–Cl from MHCl4, in the gas", "Reductive elimination of H–X from MoHX4, in the gas"], "method": {"program": "The DFT code, in Gaussian basis sets, with all electrons and scalar relativity (X2C).", "structures": "Shapes, conformers and spins were searched with the learned potential OrbMol-v2. The lowest few of each spin were then relaxed in PBE0-D3(BJ), which also gave the harmonic vibrations. That used x2c-TZVPPall on C and H, and the energies' basis on other atoms.", "energies": "Single points on those structures, each with a search for lower electronic states, in x2c-TZVPPall (quadruple zeta from K on) with added diffuse functions, and with no counterpoise correction. Open shells are unrestricted, and so is a singlet where that lowers it. Each species has the spin that is lowest in ωB97M-V, which is the main method. ωB97M(2) is a double hybrid. Its second-order term can fail badly for a partly filled d shell, above all in the first row.", "CCSD(T)": "On restricted Hartree–Fock orbitals, in x2c-TZVPPall, plus MP2's change on going to x2c-QZVPPall with added diffuse functions. Hf to Hg instead have cc-pwCVTZ-PP and cc-pwCVQZ-PP, with core potentials. The valence is correlated, with any shells just under it, and the rest is frozen. It isn't extrapolated to a complete basis.", "thermal_terms": "An ideal gas at 1 bar, of rigid rotors with PBE0-D3(BJ)'s unscaled harmonic vibrations. The entropy of modes under about 100 cm⁻¹ is damped by Grimme's formula. Only one conformer counts, so entropies and free energies of floppy molecules are rough. All the methods share these terms, and the spin–orbit shift.", "charges_and_bond_orders": "Intrinsic charges and spin populations come from the DFT code's own form of intrinsic atomic orbitals, and bond orders are Wiberg–Mayer indices in similar orbitals.", "spin_orbit_coupling": "Its shift is that of self-consistent two-component PBE0, in a triple-zeta basis with spin–orbit core potentials on heavy atoms. A light degenerate radical has its first-order lowering instead, and a free F, Cl or Br atom has its hydride's shift plus that lowering (an atom's from the DFT code's built-in PBE atom)."}, "check_against_measurements": "This reaction counts as unchecked, as the check had too few cases like it. On 16 measured enthalpies of reductive elimination (of H2, CH4, SiH4 or a halogen, mostly from groups 13 and 14), ωB97M-V is off by a mean of 11 kJ/mol (3.7%), and passes the marks that were set beforehand.", "check_of_the_search": "Of 139 random reactions that were searched again, with 2.5 times the effort and other random starts, 0 of 263 species and 2 of 32 saddles came out over 4 kJ/mol lower. The largest fall in a barrier was 41 kJ/mol (13%). The reaction enthalpies moved by a mean of 0.1 kJ/mol (0.04%). That leaves out 1 whose repeat hadn't ended.", "doubts": ["Some of these results are doubtful; see the notes after them."], "products_less_reactants": {"enthalpy_at_298_K_kJ_per_mol": {"ωB97M-V": 16.1, "PBE0-D3(BJ)": 35.5, "r²SCAN-D4": 66.5, "ωB97M(2)": 36.6, "CCSD(T)": 30.8}, "agreement": "The 5 values agree on its sign. They span 50 kJ/mol, or 314% of ωB97M-V's.", "its_parts_kJ_per_mol": {"ωB97M-V electronic energy": 19.7, "spin–orbit shift": 0.1, "PBE0-D3(BJ) zero-point energy": -7.2, "heating to 298 K": 3.4}, "PBE0-D3(BJ)_entropy_at_298_K_J_per_mol_K": 142, "ωB97M-V_Gibbs_energy_at_1_bar_kJ_per_mol": {"298 K": -26, "500 K": -56, "700 K": -85}, "D3(BJ)_dispersion's_part_of_PBE0's_value_kJ_per_mol": 11.8}, "barrier": {"path": "One step, in the reactant's spin, in which a hydrogen moves from the centre to the ligand, which leaves. No other mechanism was searched, and one may be faster. No saddle in the product's spin was searched, nor the crossing to it, so the real rate may be higher or lower by powers of ten.", "search": "It's the lowest found in 16 tries with the learned potential OrbMol-v2, refined in PBE0-D3(BJ). It was followed downhill to both sides in PBE0-D3(BJ) too.", "check_against_measurements": "This reaction counts as unchecked, as the check had too few cases like it. A check on 9 measured activation energies (of β-hydride elimination from alkyls of B, Al and Ga, and of the decay of SiH4, Si2H6 and GeH4) missed its marks, as only 5 gave a saddle in PBE0. With ωB97M-V added for such saddles, 9 of the same cases give one, and ωB97M-V is off by a mean of 10 kJ/mol (6.3%), and most on Si2H6, whose saddle lies under its products. Its changes between like molecules are 83% off, and too few are clear for a verdict.", "notes": ["The saddle is a doublet, and leads to products of that spin or to their complex. Reaching the quartet product needs a change of spin, and a saddle in that spin may lie lower."], "from_the_separate_reactants_to_the_saddle_without_tunnelling": {"enthalpy_at_298_K_kJ_per_mol": {"ωB97M-V": 82.2, "PBE0-D3(BJ)": 100.5, "r²SCAN-D4": 117.8, "ωB97M(2)": 100.8, "CCSD(T)": 110.3}, "agreement": "The 5 values agree on its sign. They span 36 kJ/mol, or 43% of ωB97M-V's.", "its_parts_kJ_per_mol": {"ωB97M-V electronic energy": 88.2, "spin–orbit shift": -0.2, "PBE0-D3(BJ) zero-point energy": -7.9, "heating to 298 K": 2.2}, "PBE0-D3(BJ)_entropy_at_298_K_J_per_mol_K": 21, "ωB97M-V_Gibbs_energy_at_1_bar_kJ_per_mol": {"298 K": 76, "500 K": 73, "700 K": 70}, "D3(BJ)_dispersion's_part_of_PBE0's_value_kJ_per_mol": 1.4}, "saddle_in_PBE0-D3(BJ)": {"imaginary_wavenumber_cm⁻¹": 509, "breaking": [{"bond": "Mo–H", "length_Å": 2.242, "order": 0.12}, {"bond": "Mo–Cl", "length_Å": 2.656, "order": 0.34}], "forming": [{"bond": "Cl–H", "length_Å": 1.326, "order": 0.81}], "moving_hydrogen's_intrinsic_charge_e": 0.22, "centre's_intrinsic_charge_e": 0.93, "atoms_Å": "Mo 0.000 0.000 0.000; H -2.166 0.131 -0.564; Cl 0.621 -1.211 -1.778; Cl 0.742 2.115 -0.148; Cl -2.466 0.846 0.512; Cl 0.013 -1.233 1.878"}}, "rates": {"method": "Transition-state theory for this one path, with no tunnelling or recrossing. It's capped where the step or its reverse would outrun the collisions of hard spheres 5 Å across. No saddle in the product's spin was searched, nor the crossing to it, so the real rate may be higher or lower by powers of ten. It's the forward rate alone, in the high-pressure limit, so a small molecule at a reactor's pressure can be far slower, and a surface far faster. The rates aren't checked against measurements, and an error of 10 kJ/mol changes one 8-fold at 300 °C. The methods share their entropies, whose error can be tenfold too, and isn't in the spread.", "200 °C": {"log10_of_the_rate_per_s": {"ωB97M-V": 4.9, "PBE0-D3(BJ)": 2.9, "r²SCAN-D4": 1.0, "ωB97M(2)": 2.9, "CCSD(T)": 1.8}, "spread_across_methods_in_powers_of_ten": 3.9, "in_ωB97M-V": {"set_by": "the saddle", "ΔH_kJ_per_mol": 82, "log10_of_the_prefactor_of_exp(−ΔH/RT)_per_s": 14.0}}, "300 °C": {"log10_of_the_rate_per_s": {"ωB97M-V": 6.6, "PBE0-D3(BJ)": 4.9, "r²SCAN-D4": 3.3, "ωB97M(2)": 4.9, "CCSD(T)": 4.0}, "spread_across_methods_in_powers_of_ten": 3.2, "in_ωB97M-V": {"set_by": "the saddle", "ΔH_kJ_per_mol": 82, "log10_of_the_prefactor_of_exp(−ΔH/RT)_per_s": 14.0}}, "400 °C": {"log10_of_the_rate_per_s": {"ωB97M-V": 7.7, "PBE0-D3(BJ)": 6.3, "r²SCAN-D4": 4.9, "ωB97M(2)": 6.3, "CCSD(T)": 5.5}, "spread_across_methods_in_powers_of_ten": 2.8, "in_ωB97M-V": {"set_by": "the saddle", "ΔH_kJ_per_mol": 82, "log10_of_the_prefactor_of_exp(−ΔH/RT)_per_s": 14.0}}}, "species": [{"species": "MoHCl4", "name": "tetrachlorohydridomolybdenum", "formula": "HCl4Mo", "spin": "doublet", "⟨S²⟩_in_ωB97M-V": 0.757, "starts_relaxed": {"by the learned potential": 16, "by DFT, until clearly higher": 5}, "in_PBE0-D3(BJ)": {"bonds_to_the_centre": [{"ligand": "H", "count": 1, "distances_Å": {"Mo–H": 1.648}, "bond_order": 0.8, "relaxed_force_constant_N_per_m": 242, "ligand's_intrinsic_charge_e": -0.04}, {"ligand": "Cl", "count": 2, "distances_Å": {"Mo–Cl": 2.266}, "bond_order": 0.94, "relaxed_force_constant_N_per_m": 225, "ligand's_intrinsic_charge_e": -0.29}, {"ligand": "Cl", "count": 2, "distances_Å": {"Mo–Cl": 2.219}, "bond_order": 1.02, "relaxed_force_constant_N_per_m": 125, "ligand's_intrinsic_charge_e": -0.24}], "angles_degrees": {"Cl–Mo–Cl": [98, 99, 100, 116, 145], "Cl–Mo–H": [73, 122]}, "centre's_charge_e": {"intrinsic": 1.09, "Bader": 1.91}, "centre's_intrinsic_spin_population": 0.9, "dipole_moment_D": 0.12, "highest_filled_level_eV": -7.23, "orbital_gap_eV": 2.9, "zero_point_energy_kJ_per_mol": 34.4, "entropy_at_298_K_J_per_mol_K": 389, "strongest_harmonic_infrared_bands_[cm⁻¹,km/mol]": [[376, 9], [400, 163], [409, 124], [425, 28], [2059, 16]], "atoms_Å": "Mo 0.000 0.000 0.000; H -1.176 -0.368 -1.094; Cl 0.979 -1.177 -1.671; Cl 1.209 1.855 -0.149; Cl -1.930 0.918 0.753; Cl 0.464 -1.332 1.709"}}, {"species": "MoCl3", "name": "molybdenum trichloride", "formula": "Cl3Mo", "spin": "quartet", "⟨S²⟩_in_ωB97M-V": 3.764, "spins_tried": ["doublet", "quartet"], "electronic_energies_of_other_low_spins_over_this_one_kJ_per_mol": {"broken-symmetry doublet (a mixture of spins, with ⟨S²⟩ = 1.70 in ωB97M-V)": {"ωB97M-V": 62.2, "PBE0-D3(BJ)": 64.0, "r²SCAN-D4": 52.4, "ωB97M(2)": 66.1}}, "starts_relaxed": {"by the learned potential": 22, "by DFT, until clearly higher": 10}, "in_PBE0-D3(BJ)": {"bonds_to_the_centre": [{"ligand": "Cl", "count": 3, "distances_Å": {"Mo–Cl": 2.239}, "bond_order": 0.98, "relaxed_force_constant_N_per_m": 265, "ligand's_intrinsic_charge_e": -0.34}], "angles_degrees": {"Cl–Mo–Cl": [120]}, "centre's_charge_e": {"intrinsic": 1.01, "Bader": 1.56}, "centre's_intrinsic_spin_population": 2.93, "dipole_moment_D": 0.0, "highest_filled_level_eV": -7.32, "orbital_gap_eV": 3.84, "zero_point_energy_kJ_per_mol": 9.2, "entropy_at_298_K_J_per_mol_K": 345, "strongest_harmonic_infrared_bands_[cm⁻¹,km/mol]": [[444, 205]], "atoms_Å": "Mo 0.000 0.000 0.000; Cl 1.076 -1.311 -1.461; Cl 0.026 2.223 -0.260; Cl -1.102 -0.912 1.721"}}, {"species": "HCl", "name": "hydrogen chloride", "formula": "HCl", "smiles": "Cl", "spin": "singlet"}], "notes_on_the_results": {"doubts": ["ωB97M-V's barrier is 28 kJ/mol below CCSD(T)'s 116 (both electronic), so the main value is unsure.", "In ωB97M-V, the saddle is a mixture of spins (⟨S²⟩ is 1.15, against 0.75 for a pure doublet), and its energy isn't corrected for that.", "The DFT code warned of the saddle in CCSD(T) (excited root, other roots), so that method's value is less sure."]}, "run_times": ["search over shapes, conformers and spins, with the learned potential OrbMol-v2, 3 runs (2 to 6 atoms): 9 to 19 s each on 4 vCPUs (AMD EPYC).", "PBE0-D3(BJ) relaxations and vibrations, in the DFT code, 3 runs (2 to 6 atoms): 4 to 1,699 s each on 4 vCPUs (AMD EPYC).", "single points in four functionals, with PBE0's charges and bond orders, in the DFT code, 5 runs (2 to 6 atoms): 8 to 242 s each on 4 vCPUs (AMD EPYC).", "PBE0 single points without and with spin–orbit coupling, in the DFT code, 4 runs (2 to 6 atoms): 3 to 111 s each on 4 vCPUs (AMD EPYC).", "CCSD(T) in a triple-zeta basis, and MP2 in a quadruple-zeta one, in the DFT code, 2 runs (6 atoms): 246 to 348 s each on 16 vCPUs (AMD EPYC).", "CCSD(T) in a triple-zeta basis, and MP2 in a quadruple-zeta one, in the DFT code (4 atoms): 115 s on 8 vCPUs (AMD EPYC).", "CCSD(T) in a triple-zeta basis, and MP2 in a quadruple-zeta one, in the DFT code (2 atoms): 3 s on 4 vCPUs (AMD EPYC).", "search for the saddle point, with the learned potential OrbMol-v2 (6 atoms): 66 s on 4 vCPUs (AMD EPYC).", "PBE0-D3(BJ) saddle search and vibrations, in the DFT code (6 atoms): 1,683 s on 4 vCPUs (AMD EPYC)."]}